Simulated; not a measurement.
{"formula": "U3Sb4", "space_group": "I-43d", "property": "Raman spectrum", "method": {"name": "harmonic modes at Γ, from force constants by displacements in r²SCAN+rVV10", "program": "The DFT code, with our own scripts for the modes and their symmetries", "known_error": "In our tests on 8 metals, half of 23 measured Raman lines were met within 2.1%, but three were 13 to 15% off."}, "notes": ["Only a few kinds of bond are examined in naming a mode's motion, so it may also stretch others.", "The lines' areas aren't calculated.", "The magnetic order has less symmetry than the atoms, and the modes are averaged over its domains, so any splitting that it causes is left out.", "Scattering by magnons is left out.", "The k-points can move a metal's low modes far: in our tests a denser mesh raised one by half in one metal, and made a large imaginary one real in another.", "The vibrations are calculated without spin–orbit coupling, which can shift them with such heavy atoms.", "The remaining notes are on the crystal's structure and ground state.", "A partly filled 5f shell has several states in r²SCAN, and a calculation can end in one that is up to 0.1 eV per atom above the lowest, with another gap and another ranking of the magnetic orders. In our tests, r²SCAN's volumes for metals with moments on uranium ran from 4% too small to 7% too large.", "DFT can miss strong correlation in the 5f bands of uranium, so the real states at the Fermi level may be quite different.", "r²SCAN+rVV10 can give a metal moments that are too large, or that the real one lacks, and can choose the wrong order."], "caution": "Some of these results are doubtful; see the notes after them.", "values": {"lines_allowed_by_symmetry": 9, "strongest_line_cm-1": null, "strongest_line_percent_of_area": null, "strongest_line_efficiency_1e-9_per_cm_per_sr": null, "total_efficiency_1e-9_per_cm_per_sr": null, "lines": [{"frequency_cm-1": 62, "symmetry": "E", "kinetic_energy_and_motion": "U 68%, Sb 32%"}, {"frequency_cm-1": 72, "symmetry": "T2", "kinetic_energy_and_motion": "U 71%, Sb 29%"}, {"frequency_cm-1": 87, "symmetry": "T2", "kinetic_energy_and_motion": "U 93%"}, {"frequency_cm-1": 104, "symmetry": "E", "kinetic_energy_and_motion": "Sb 81%, U 19%"}, {"frequency_cm-1": 108, "symmetry": "T2", "kinetic_energy_and_motion": "Sb 96%"}, {"frequency_cm-1": 116, "symmetry": "A1", "kinetic_energy_and_motion": "Sb 100%; stretches U–Sb"}, {"frequency_cm-1": 124, "symmetry": "E", "kinetic_energy_and_motion": "Sb 87%; stretches U–Sb"}, {"frequency_cm-1": 132, "symmetry": "T2", "kinetic_energy_and_motion": "Sb 67%, U 33%; stretches U–Sb"}, {"frequency_cm-1": 142, "symmetry": "T2", "kinetic_energy_and_motion": "Sb 60%, U 40%; stretches U–Sb"}], "optical_modes_by_where_symmetry_allows_them": {"Raman": "A1 + 3E", "Raman and infrared": "5T2", "neither Raman nor infrared": "2A2 + 5T1"}}, "structure": {"cell": {"a": 9.207}, "sites": [["U", "12a", 0.375, 0, 0.25], ["Sb", "16c", 0.079, 0.079, 0.079]], "relaxed_in": "r²SCAN+rVV10", "starting_structure": "a measured one from the Crystallography Open Database"}, "ground_state": {"method": "r²SCAN+rVV10", "program": "dft", "energy_above_hull_meV_per_atom": 29, "magnetic_order": "ferrimagnetic"}, "notes_on_the_results": {"notes": ["In r²SCAN+rVV10 the crystal has no gap, so any laser would be in resonance.", "Its harmonic spectrum, by frozen waves, has a mode of 48i cm⁻¹ at Γ, so the crystal may distort at 0 K, and all of this is for the undistorted structure. r²SCAN can invent an imaginary mode in a magnetic metal: in our test it gave a stable ferromagnet (hcp Co) a large one, in two programs.", "The remaining notes are on the crystal's structure and ground state.", "The ground state's moments on uranium are the spins alone, without the orbital moments that spin–orbit coupling brings. The real moments on uranium, and their order, may be quite different, and in many such metals they vanish.", "In its magnetic order, a distortion strains the crystal by up to 0.3% and shifts atoms by up to 0.03 Å, which is averaged out in the structure that is given."]}, "run_times": {"this_property": ["r²SCAN+rVV10 finite-difference Γ-point phonons with their ground state (14 atoms, 256 k-points, spin-polarised): 3.3 h on 16 vCPUs (Intel Xeon)."]}}